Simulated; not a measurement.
{"formula": "Na4TiO4", "space_group": "P-1", "property": "relaxed structure and formation energy", "method": {"name": "r²SCAN", "program": "dft", "known_error": "On oxides and halides in our tests, it missed measured formation enthalpies by 0.07 eV per atom and volumes by 1% on average. Its competing phases and elements may have used any of our builds. Put on one zero, their energies agreed within 0.13 meV per atom in nine of ten, but about one magnetic run in fifty ended in another state."}, "notes": ["A learned potential took the relaxation's first steps, and DFT finished it. No distortion of lower symmetry was looked for, except any that an order of spins or orbitals brings, so the crystal may be unstable against one.", "The hull is built from a list of measured and predicted phases of these elements, in the same method. Most of those were relaxed by a learned potential and then loosely by DFT, which in a few left the potential's cell as it was.", "In our tests the cohesive energies of 22 transition metals missed by 0.4 eV per atom on average, and a compound carries its elements' errors in proportion.", "A label such as Na1 counts that element's sites, in the structure's order.", "The formation energy is relative to bcc Na, ω-Ti (lower in r²SCAN than its usual form) and O₂ molecules.", "In a wide-gap oxide of Ti, V, Nb, Ta, Mo or W, the gap in r²SCAN is typically 0 to 15% below the measured edge of absorption, by our tests."], "caution": "Some of these results are doubtful; see the notes after them.", "values": {"formation_energy_eV_per_atom": -2.313, "energy_above_hull_meV_per_atom": 0, "cohesive_energy_eV_per_atom": 4.57, "band_gap_eV": 3.98, "gap_is_direct": false, "least_direct_gap_eV": 4.03, "density_g_per_cm3": 2.7, "volume_Å3_per_atom": 13.91, "magnetic_order": "none", "dimensions_of_bonding": 3, "is_polar": false, "nearest_neighbours_Å": {"Ti–O": 1.81, "Na–O": 2.29}, "neighbours": {"Na1 and Na4": "5 O at 2.36 to 2.51 Å [distorted NaO₅ square pyramid]", "Na2 and Na3": "4 O at 2.29 to 2.36 Å [NaO₄, with angles of 88 to 124°]", "Ti": "4 O (1 at 1.81 and 3 at 1.83 Å) [TiO₄ tetrahedron, angles 105 to 113°]", "O1, O2 and O3": "1 Ti at 1.83 Å and 5 Na at 2.33 to 2.51 Å", "O4": "1 Ti at 1.81 Å and 3 Na (1 at 2.29 and 2 at 2.30 Å)"}, "shortest_distances_of_other_pairs_Å": {"Na–Na": 2.96, "Na–Ti": 2.96}, "lowest_mixture_of_other_formulas": [{"formula": "Na6Ti2O7", "space_group": "P2/c", "share_of_atoms": 0.833, "formation_energy_eV_per_atom": -2.429, "structure_is_from": "the Materials Project"}, {"formula": "Na2O", "space_group": "Fm-3m", "share_of_atoms": 0.167, "formation_energy_eV_per_atom": -1.356, "structure_is_from": "the Materials Project"}], "energy_above_that_mixture_meV_per_atom": -63}, "structure": {"cell": {"a": 5.728, "b": 5.74, "c": 8.65, "alpha": 81.75, "beta": 71.49, "gamma": 68.33}, "sites": [["Na", "2i", 0.0207, 0.266, 0.4351], ["Na", "2i", 0.1098, 0.7266, 0.1845], ["Na", "2i", 0.2583, 0.2424, 0.0114], ["Na", "2i", 0.4444, 0.2428, 0.6013], ["Ti", "2i", 0.342, 0.72, 0.7579], ["O", "2i", 0.1358, 0.5259, 0.8046], ["O", "2i", 0.2055, 0.9759, 0.6232], ["O", "2i", 0.3336, 0.4719, 0.3643], ["O", "2i", 0.3501, 0.842, 0.9374]], "relaxed_in": "r²SCAN", "before_relaxation": {"source": "a calculated one from the Materials Project", "space_group": "P-1", "cell": {"a": 5.72, "b": 5.732, "c": 8.635, "alpha": 81.65, "beta": 71.49, "gamma": 68.26}, "sites": [["Na", "2i", 0.0201, 0.2662, 0.4355], ["Na", "2i", 0.1092, 0.7273, 0.1851], ["Na", "2i", 0.2574, 0.2418, 0.0117], ["Na", "2i", 0.4433, 0.2423, 0.6015], ["Ti", "2i", 0.3423, 0.7194, 0.7581], ["O", "2i", 0.1349, 0.5248, 0.8046], ["O", "2i", 0.2051, 0.9767, 0.6225], ["O", "2i", 0.3322, 0.4732, 0.3651], ["O", "2i", 0.35, 0.8422, 0.9384]]}}, "notes_on_the_results": {"notes": ["Through its 4 to 5 O, each Na shares edges with 2 to 7 Na and 0 to 2 Ti, and corners with 6 to 8 Na (Na–O–Na 81 to 166°) and 1 to 4 Ti. Through its 4 O, Ti shares edges with 3 Na, and corners with 12 Na.", "Learned potentials relaxed some other structures of this formula and put them higher, and DFT didn't calculate them, so one may still be lower. The nearest is in space group Cmcm, and is estimated to lie about 50 meV per atom higher.", "The relaxed crystal is itself among the listed phases, one from the Materials Project, and the Materials Project or the COD lists a sample in its space group.", "No moments survive from a start with parallel spins.", "The band gap is indirect, from a point near k = (−0.19, 0.41, 0.41) to Γ. The least direct gap lies at Γ. Here k is in the reciprocal axes of the conventional cell."]}, "run_times": {"relaxation_and_ground_state": ["The learned potential PET-MAD, first guess at the structure, which DFT may not use (18 atoms): 14 s on 4 vCPUs (AMD EPYC).", "r²SCAN single point, 2 runs (18 atoms): 8 s (40 k-points, spin-polarised) and 11 s (168 k-points) on 16 vCPUs (AMD EPYC).", "r²SCAN relaxation (18 atoms, 40 k-points, 4 steps): 8 s on 16 vCPUs (AMD EPYC).", "r²SCAN single point with band energies, 2 runs (18 atoms, 40 k-points): 7 s (bands at 37 k-points) and 13 s (bands at 180 k-points) on 16 vCPUs (AMD EPYC).", "Together these used 13 vCPU-minutes."]}}